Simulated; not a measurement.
{"formula": "Tl2CN2", "space_group": "P-1", "property": "effective masses", "method": {"name": "r²SCAN+rVV10 without spin–orbit coupling or phonons, as the bare bands' conductivity masses, averaged over each edge's carriers at 300 K", "program": "The DFT code and BoltzTraP2 26.3.1", "known_error": "In our tests against HSE06 with spin–orbit coupling, r²SCAN's mean masses were 8% off for the electrons of 12 semiconductors and 13% off for the holes of nine, which were mostly too light."}, "notes": ["A carrier's mass is the harmonic mean over directions.", "The distance to the next band is the least at one k-point, among the states within 0.1 eV of the edge.", "Spin–orbit coupling on its heavy atoms can change the masses markedly.", "Coordinates of k are in the reciprocal axes of the conventional cell.", "The remaining notes are on the crystal's structure and ground state.", "The gap in r²SCAN+rVV10 is typically 20 to 30% too narrow, by our tests."], "caution": "Some of these results are doubtful; see the notes after them.", "structure": {"cell": {"a": 5.347, "b": 6.521, "c": 9.578, "alpha": 98.48, "beta": 98.69, "gamma": 113.68}, "sites": [["Tl", "2i", 0.0819, 0.9394, 0.3201], ["Tl", "2i", 0.3179, 0.6794, 0.9528], ["Tl", "2i", 0.3837, 0.5676, 0.3148], ["C", "1a", 0, 0, 0], ["C", "2i", 0.2683, 0.7361, 0.6399], ["N", "2i", 0.0992, 0.761, 0.7062], ["N", "2i", 0.2156, 0.0085, 0.0734], ["N", "2i", 0.448, 0.7116, 0.5815]], "relaxed_in": "r²SCAN+rVV10", "starting_structure": "a calculated one from the Materials Project"}, "values": {"electron_mass_mₑ": 0.71, "electron_masses_by_direction_mₑ": {"at 13° from [111]": 0.53, "at 6° from a": 0.7, "at 30° from [110]": 1.1}, "electron_mass_within_layers_mₑ": 0.6, "electron_density_of_states_mass_mₑ": 1.2, "effective_density_of_conduction_states_at_300_K_per_cm3": 3.2e+19, "conduction_bottom_at": "near k = (0.24, 0.29, −0.02)", "distance_to_the_next_conduction_band_eV": 0.24, "hole_mass_mₑ": 0.72, "hole_masses_by_direction_mₑ": {"at 18° from [1−10]": 0.44, "at 11° from [11−1]": 0.79, "at 24° from [111]": 1.6}, "hole_mass_within_layers_mₑ": 0.7, "hole_density_of_states_mass_mₑ": 1.6, "effective_density_of_valence_states_at_300_K_per_cm3": 4.9e+19, "valence_top_at": "near k = (−0.4, 0.12, 0.53)", "distance_to_the_next_valence_band_eV": 0.15}, "ground_state": {"method": "r²SCAN+rVV10", "program": "dft", "energy_above_hull_meV_per_atom": 83, "magnetic_order": "none"}, "notes_on_the_results": {"notes": ["HSE06 puts the valence top at zone-boundary point k = (0, 0.5, −0.5), so the holes' masses may differ from these."]}, "run_times": {"this_property": ["r²SCAN+rVV10 single point with band energies, 5 runs (15 atoms, 40 k-points): from 9 s (bands at 245 k-points) to 16 s (bands at 320 k-points) on 16 vCPUs (AMD EPYC), summing to 67 s.", "r²SCAN+rVV10 single point with band energies (15 atoms, 40 k-points, bands at 2 k-points): 10 s on 4 vCPUs (AMD EPYC).", "BoltzTraP2, band interpolation and Boltzmann transport (15 atoms, 5 bands, 579 irreducible k-points): 9 s on 4 vCPUs (AMD EPYC).", "Together these used 19 vCPU-minutes."]}}